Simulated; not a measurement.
{"formula": "Ba2OS", "space_group": "Cmc2_1", "property": "orbital make-up of the electronic states", "method": {"name": "r²SCAN+rVV10, with Löwdin's projections of the states", "program": "our DFT code", "known_error": "In our tests on 61 crystals, our DFT code and VASP agreed within 0.05 eV on a centre and 1 point on a share nine times in ten, but another choice of orbitals often changes a share by 10 to 60% of itself, and typically moves a centre by 0.1 eV, or by 0.3 for an early metal's d and 0.7 for a metal's p."}, "notes": ["Our DFT code projects the states on free atoms' orbitals, made orthogonal by Löwdin's method, and our own script averages over energy, so counts and shares are approximate.", "A shell's centre is the mean energy of the middle 80% of its filled states, over all its element's atoms, and its marks are the means around their 10% and 90% points. Its count includes its share of the bonds, so a formally empty shell has one too.", "What a shell has below the lowest energy that is counted, as in the 2s bands of N, O and F, is left out, so its count can be short.", "Energies are from the valence-band top, and states are counted down to −12 eV, or −17 for Ba 5p. A shell may have gaps between its marks, so its centre is a mean and needn't be a level. Weight in a distant band can pull a mark far out, and the centre too.", "The shares of the highest filled and the lowest empty state are means over any states that are degenerate with them. Those within 0.3 eV can differ, since a flatter band nearby can outweigh that state.", "The empty d shell of Ba is projected on for the shares, and not for the counts.", "The d shell of Ba is wide enough to take in part of the neighbours' states, so its weight in the filled states can be too high.", "These states are calculated without spin–orbit coupling, which would split Ba 5p.", "The remaining notes are on the crystal's structure and ground state.", "The gap in r²SCAN+rVV10 is typically 20 to 30% too narrow, by our tests."], "caution": "Some of these results are doubtful; see the notes after them.", "structure": {"cell": {"a": 4.356, "b": 16.858, "c": 6.476}, "sites": [["Ba", "4a", 0, 0.064, 0], ["Ba", "4a", 0, 0.3286, 0.0591], ["O", "4a", 0, 0.0791, 0.6163], ["S", "4a", 0, 0.3151, 0.572]], "relaxed_in": "r²SCAN+rVV10", "starting_structure": "a calculated one from the Open Quantum Materials Database"}, "values": {"filled_shells": {"Ba 5p": {"electrons_per_atom": 6.0, "centre_eV": -11.17, "lower_mark_eV": -11.9, "upper_mark_eV": -10.2}, "O 2p": {"electrons_per_atom": 5.4, "centre_eV": -0.83, "lower_mark_eV": -1.5, "upper_mark_eV": -0.3}, "S 3p": {"electrons_per_atom": 5.4, "centre_eV": -0.73, "lower_mark_eV": -1.4, "upper_mark_eV": -0.3}}, "shares_within_0.3_eV_of_the_valence_band_top_percent": {"S 3p": 45, "O 2p": 40, "Ba 5d": 8, "the rest": 7}, "shares_within_0.3_eV_of_the_conduction_band_bottom_percent": {"Ba 5d": 39, "S 3p": 10, "O 2p": 2, "the rest": 48}, "shares_of_the_highest_filled_state_percent": {"O 2p": 64, "S 3p": 25, "Ba 5d": 2, "the rest": 9}, "shares_of_the_lowest_empty_state_percent": {"Ba 5d": 22, "S 3p": 7, "the rest": 71}}, "ground_state": {"method": "r²SCAN+rVV10", "program": "our DFT code", "energy_above_hull_meV_per_atom": 129, "magnetic_order": "none"}, "notes_on_the_results": {"notes": ["The highest energy at which Ba 5p holds most of the states is −10.46 eV, and the next band begins 0.60 eV above that.", "The rest of the states lies in shells that aren't named, such as most elements' outer s, or in no orbital, as between the atoms. At the conduction-band bottom it is so large that the named shells are a poor description. Most metals' empty p shells aren't projected on, so their neighbours' counts and shares take in part of that weight.", "The remaining notes are on the crystal's structure and ground state.", "Another structure of this formula, one built by analogy with a form of Ba₂OTe, in space group P4/nmm, lies 32 meV per atom below the crystal."]}, "run_times": {"this_property": ["Our DFT code, r²SCAN+rVV10 single point with density of states, 2 runs (8 atoms, 144 k-points, 1,521-point k-mesh for the density of states): 31 to 43 s each on 16 vCPUs (AMD EPYC).", "Of these, the runs added for the analysis of the shells (methods run: r²SCAN+rVV10) used 11 vCPU-minutes.", "Of these, the runs added for the analysis of the band edges (methods run: r²SCAN+rVV10) used 8.3 vCPU-minutes.", "A calculation may also rest on runs that weren't added for it."]}}